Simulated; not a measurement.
{"formula": "InCmBr6", "space_group": "C2", "property": "band gap", "method": {"name": "HSE06, without phonons or spin–orbit coupling, but for the values that name the coupling", "program": "dft", "known_error": "We have no test on such magnets, and in our tests on four magnetic dioxides of actinides HSE06 missed the measured gap by 0.3 eV on average."}, "notes": ["That is with the moments along c, and is only an estimate, since a magnet's band edges may be other states in the two methods.", "The remaining notes are on the crystal's structure and ground state.", "Nearly all the compounds of Cm from which the hull is built are copies of like elements' compounds, so a missing competing phase is likelier than usual.", "r²SCAN+rVV10 can choose the wrong magnetic order, or give one to a crystal that really has none."], "caution": "The crystal's structure or ground state is in some doubt; see the notes after the results.", "structure": {"cell": {"a": 6.972, "b": 12.083, "c": 6.739, "beta": 109.98}, "sites": [["In", "2a", 0, 0, 0], ["Cm", "2a", 0, 0.668, 0], ["Br", "4c", 0.2359, 0.843, 0.2541], ["Br", "4c", 0.2334, 0.0004, 0.755], ["Br", "4c", 0.2596, 0.6568, 0.7498]], "relaxed_in": "r²SCAN+rVV10", "starting_structure": "a guess, made by putting other elements into another crystal's structure, with its cell estimated from like compounds, by learned potentials and a fit to DFT's volumes"}, "values": {"band_gap_eV": 3.56, "gap_type": "direct", "valence_top_at": "Γ", "conduction_bottom_at": "Γ", "least_direct_gap_eV": 3.56, "band_gap_with_spin_orbit_eV": 3.41}, "ground_state": {"method": "r²SCAN+rVV10", "program": "dft", "energy_above_hull_meV_per_atom": 41, "band_gap_eV": 2.83, "band_gap_with_spin_orbit_eV": 2.68, "magnetic_order": "ferromagnetic", "kind_of_order_is_decided_in_this_method": false}, "notes_on_the_results": {"notes": ["Both edges belong to the majority spin.", "The gap with spin–orbit coupling is HSE06's, less the 0.15 eV that the coupling takes from the gap in r²SCAN+rVV10 on this structure.", "The remaining notes are on the crystal's structure and ground state.", "The magnetic order is undecided, since the lowest states are too close to rank with confidence.", "The gap depends on the order: in r²SCAN+rVV10 and on the same k-points, another state, with opposed spins and no net moment, has a gap that is 0.11 eV wider."]}, "run_times": {"this_property": ["HSE06 single point with band energies (8 atoms, 3×3×3 k-mesh, bands at 7 k-points, spin-polarised): 3.1 min on 16 vCPUs (Intel Xeon)."]}}